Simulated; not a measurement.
{"formula": "KPb2CeBr8", "space_group": "P2/m", "property": "relaxed structure and formation energy", "method": {"name": "r²SCAN+U (U = 1 eV on Ce)", "program": "dft", "known_error": "On oxides and halides of Ce and uranium in our tests, it missed measured formation enthalpies by 0.04 eV per atom on average."}, "notes": ["A learned potential took the relaxation's first steps, and DFT finished it. No distortion of lower symmetry was looked for, except any that an order of spins or orbitals brings, so the crystal may be unstable against one.", "The values with spin–orbit coupling rest on a further run, with no atom moved and the spins started along c. All the others leave it out. Without spin–orbit coupling, the formation energy of a compound of Pb or Bi is probably too low.", "The hull is built from a list of measured and predicted phases of these elements, in the same method. Most of those were relaxed by a learned potential and then loosely by DFT, which in a few left the potential's cell as it was.", "The energies of the metals with a U, and of O₂, F₂ and Cl₂, each have a shift that is fitted to measured formation enthalpies.", "A label such as Br1 counts that element's sites, in the structure's order.", "The formation energy is relative to bcc K, fcc Pb, Ce's fitted energy and solid Br₂.", "Our list of phases has no other structure of this formula, so none was compared.", "The electrons with a U may settle in several states, and this is the lowest that a search found in this cell. The moment on Ce is the spin alone, without the orbital moment, which opposes the spin and is usually larger.", "The formation energy isn't corrected for spin–orbit coupling.", "In our tests on UO₂, CeO₂ and CeF₃, the gap in r²SCAN+U was about 1 to 3 eV too narrow (against the measured gaps in Chen and Kaltsoyannis, J. Phys. Chem. C 126, 11426, 2022; Lukens et al., Chemical Science, 2023; and Itoh et al., Journal of Luminescence, 2009).", "r²SCAN+U can choose the wrong magnetic order, or give one to a crystal that really has none."], "caution": "Some of these results are doubtful; see the notes after them.", "values": {"formation_energy_eV_per_atom": -1.589, "energy_above_hull_meV_per_atom": 41, "band_gap_eV": 2.09, "gap_is_direct": true, "least_direct_gap_eV": 2.09, "density_g_per_cm3": 4.46, "volume_Å3_per_atom": 38.26, "magnetic_order": "ferromagnetic", "kind_of_order_is_decided_in_this_method": false, "net_moment_μB_per_formula_unit": 1.0, "band_gap_with_spin_orbit_eV": 1.99, "dimensions_of_bonding": 3, "is_polar": false, "nearest_neighbours_Å": {"Ce–Br": 2.92, "Pb–Br": 2.95, "K–Br": 3.22}, "neighbours": {"K": "6 Br (2 at 3.22 and 4 at 3.23 Å) [KBr₆ octahedron, angles 78 to 102°]", "Pb": "6 Br (2 at 2.95, 2 at 3.04 and 2 at 3.18 Å) [PbBr₆ octahedron, angles 80 to 97°]", "Ce": "6 Br (4 at 2.92 and 2 at 2.96 Å) [CeBr₆ octahedron]", "Br1": "2 Pb at 2.95 Å and 1 K at 3.22 Å", "Br2": "1 Ce at 2.96 Å and 2 Pb at 3.18 Å", "Br3": "1 Ce at 2.92 Å, 1 Pb at 3.04 Å and 1 K at 3.23 Å"}, "lowest_mixture_of_other_formulas": [{"formula": "PbBr2", "space_group": "C2/c", "share_of_atoms": 0.5, "formation_energy_eV_per_atom": -1.07, "structure_is_from": "our own calculations"}, {"formula": "K2CeBr5", "space_group": "Pnma", "share_of_atoms": 0.333, "formation_energy_eV_per_atom": -2.16, "structure_is_from": "the Materials Project"}, {"formula": "CeBr3", "space_group": "P6_3/m", "share_of_atoms": 0.167, "formation_energy_eV_per_atom": -2.246, "structure_is_from": "the Materials Project"}], "energy_above_that_mixture_meV_per_atom": 41}, "structure": {"cell": {"a": 6.888, "b": 9.216, "c": 7.233, "beta": 90.64}, "sites": [["K", "1a", 0, 0, 0], ["Pb", "2l", 0.5, 0.2449, 0.5], ["Ce", "1b", 0, 0.5, 0], ["Br", "2m", 0.2646, 0, 0.6354], ["Br", "2n", 0.243, 0.5, 0.6655], ["Br", "4o", 0.2482, 0.2724, 0.1533]], "relaxed_in": "r²SCAN+U (U = 1 eV on Ce)", "before_relaxation": {"source": "a calculated one from the Alexandria database", "space_group": "P2/m", "cell": {"a": 6.951, "b": 9.3, "c": 7.316, "beta": 90.74}, "sites": [["K", "1a", 0, 0, 0], ["Pb", "2l", 0.5, 0.2459, 0.5], ["Ce", "1b", 0, 0.5, 0], ["Br", "2m", 0.2682, 0, 0.6357], ["Br", "2n", 0.246, 0.5, 0.6712], ["Br", "4o", 0.2436, 0.2747, 0.1566]]}}, "notes_on_the_results": {"notes": ["The lowest orders that were compared lie within 1 meV per magnetic atom of each other, so in this method the crystal would order only below about 10 K, if at all, unless other pairs of spins couple more strongly.", "Through its 6 Br, Pb shares edges with 2 Pb, and corners with 4 Ce. Through its 6 Br, Ce shares corners with 8 Pb. That count leaves out K.", "The PbBr₂ in the mixture lies 8 meV per atom below a measured form, which is in space group Pnma (COD 9009196).", "The magnetic order is undecided, since the lowest states are too close to rank with confidence.", "Occupations of the f shells' natural orbitals, out of 1 for each spin, with U = 1 eV on Ce: Ce, majority 1.00, 0.03 × 3, 0.01 × 3 and minority 0.02 × 3, 0.01 × 3, 0.00.", "The band gap is direct, at the zone-boundary point k = (0.5, 0.5, −0.5). Both edges of the gap belong to the majority spin. The valence bands are as high at the zone-boundary point k = (0, 0.5, 0.5), to within 0.01 eV. Here k is in the reciprocal axes of the conventional cell."]}, "run_times": {"relaxation_and_ground_state": ["The learned potential PET-MAD, first guess at the structure, which DFT may not use (12 atoms): 9 s on 4 vCPUs (Intel Xeon).", "r²SCAN+U single point, 14 runs: from 24 s (12 atoms, 12 k-points, spin-polarised, light settings) to 2.0 min (24 atoms, 8 k-points, spin-polarised, light settings) on 4 vCPUs (Intel Xeon), summing to 15 min.", "r²SCAN+U search for the lowest filling of the orbitals, 2 runs (12 atoms, 8 k-points, spin-polarised, light settings): 27 to 65 s each on 4 vCPUs (Intel Xeon).", "r²SCAN+U relaxation, 4 runs (spin-polarised): from 89 s (12 atoms, 96 k-points, 2 steps) to 2.6 min (24 atoms, 48 k-points, 2 steps) on 16 vCPUs (Intel Xeon), summing to 7.5 min.", "r²SCAN+U single point with band energies, 3 runs (12 atoms, spin-polarised): from 27 s (16 k-points, bands at 17 k-points) to 84 s (96 k-points, bands at 66 k-points) on 16 vCPUs (Intel Xeon), summing to 2.9 min.", "r²SCAN+U+SOC single point with band energies (12 atoms, 16 k-points, bands at 17 k-points): 7.2 min on 16 vCPUs (Intel Xeon).", "Together these used 5.8 vCPU-hours."]}}